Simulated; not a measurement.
{"reaction": "MgCp2(NH3) → MgCp2 + NH3", "what": "Loss of NH3 from amminebis(cyclopentadienyl)magnesium as a neutral molecule, in the gas", "ligands": {"Cp": "cyclopentadienyl", "NH3": "ammine"}, "about": "Each species is calculated as one uncharged molecule in vacuum, in its lowest form found, whatever its form in a real solid, liquid or vapour. Molecules are chosen to fill series, and some have never been made.", "series": ["Loss of L from MgCp2L as a neutral molecule, in the gas"], "method": {"program": "The DFT code, in Gaussian basis sets, with all electrons and scalar relativity (X2C).", "structures": "Shapes, conformers and spins were searched with the learned potential OrbMol-v2. The lowest few of each spin were then relaxed in PBE0-D3(BJ), which also gave the harmonic vibrations. That used x2c-TZVPPall on C and H, and the energies' basis on other atoms.", "energies": "Single points on those structures, each with a search for lower electronic states, in x2c-TZVPPall (quadruple zeta from K on) with added diffuse functions, and with no counterpoise correction. Open shells are unrestricted, and so is a singlet where that lowers it. Each species has the spin that is lowest in ωB97M-V, which is the main method. ωB97M(2) is a double hybrid.", "CCSD(T)": "On restricted Hartree–Fock orbitals, in x2c-TZVPPall, plus MP2's change on going to x2c-QZVPPall with added diffuse functions. Hf to Hg instead have cc-pwCVTZ-PP and cc-pwCVQZ-PP, with core potentials. The valence is correlated, with any shells just under it, and the rest is frozen. It isn't extrapolated to a complete basis.", "thermal_terms": "An ideal gas at 1 bar, of rigid rotors with PBE0-D3(BJ)'s unscaled harmonic vibrations. The entropy of modes under about 100 cm⁻¹ is damped by Grimme's formula. Only one conformer counts, so entropies and free energies of floppy molecules are rough. All the methods share these terms, and the spin–orbit shift.", "charges_and_bond_orders": "Intrinsic charges and spin populations come from the DFT code's own form of intrinsic atomic orbitals, and bond orders are Wiberg–Mayer indices in similar orbitals.", "spin_orbit_coupling": "Only degenerate radicals' first-order lowering is counted, from their PBE0 orbitals, or for a free atom from the DFT code's built-in PBE atom."}, "check_against_measurements": "This reaction counts as unchecked, as the check had too few cases like it. On 25 measured binding enthalpies of neutral ligands (mostly CO on transition metals, and amines and ethers on group 13), ωB97M-V is off by a mean of 13 kJ/mol (12%), and misses the marks that were set beforehand.", "check_of_the_search": "Of 139 random reactions that were searched again, with 2.5 times the effort and other random starts, 0 of 263 species and 2 of 32 saddles came out over 4 kJ/mol lower. The largest fall in a barrier was 41 kJ/mol (13%). The reaction enthalpies moved by a mean of 0.1 kJ/mol (0.04%). That leaves out 1 whose repeat hadn't ended.", "products_less_reactants": {"enthalpy_at_298_K_kJ_per_mol": {"ωB97M-V": 35.9, "PBE0-D3(BJ)": 35.1, "r²SCAN-D4": 35.3, "ωB97M(2)": 34.0, "CCSD(T)": 33.6}, "agreement": "The 5 values agree on its sign. They span 2 kJ/mol, or 6% of ωB97M-V's.", "its_parts_kJ_per_mol": {"ωB97M-V electronic energy": 42.8, "spin–orbit shift": 0.0, "PBE0-D3(BJ) zero-point energy": -7.5, "heating to 298 K": 0.6}, "PBE0-D3(BJ)_entropy_at_298_K_J_per_mol_K": 109, "ωB97M-V_Gibbs_energy_at_1_bar_kJ_per_mol": {"298 K": 3, "500 K": -20, "700 K": -44}, "D3(BJ)_dispersion's_part_of_PBE0's_value_kJ_per_mol": 12.9}, "the_broken_bond_in_PBE0-D3(BJ)": {"ligand": "NH3", "distances_Å": {"Mg–N": 2.183}, "bond_order": 0.2, "relaxed_force_constant_N_per_m": 63, "ligand's_intrinsic_charge_e": 0.08, "ligand's_Bader_charge_e": 0.0, "electronic_energy_to_part_the_unrelaxed_fragments_kJ_per_mol": 95, "their_relaxation_afterwards_kJ_per_mol": {"the rest": -53, "the ligand": 0}}, "ceilings_on_the_rate": {"method": "A rough ceiling, as no path was searched: the equilibrium constant, times the rate at which the two products would rejoin if every collision of hard spheres 5 Å across did so, and at most kT/h. A barrier to rejoining, a change of spin or the need to line up makes the real rate lower, perhaps by powers of ten. It's the forward rate alone, in the high-pressure limit, so a small molecule at a reactor's pressure can be far slower, and a surface far faster. The rates aren't checked against measurements, and an error of 10 kJ/mol changes one 8-fold at 300 °C. The methods share their entropies, whose error can be tenfold too, and isn't in the spread.", "200 °C": {"log10_of_the_rate_per_s": {"ωB97M-V": 11.9, "PBE0-D3(BJ)": 12.0, "r²SCAN-D4": 12.0, "ωB97M(2)": 12.1, "CCSD(T)": 12.1}, "spread_across_methods_in_powers_of_ten": 0.3, "in_ωB97M-V": {"set_by": "the products' parting", "ΔH_kJ_per_mol": 34, "log10_of_the_prefactor_of_exp(−ΔH/RT)_per_s": 15.6}}, "300 °C": {"log10_of_the_rate_per_s": {"ωB97M-V": 12.6, "PBE0-D3(BJ)": 12.7, "r²SCAN-D4": 12.6, "ωB97M(2)": 12.8, "CCSD(T)": 12.8}, "spread_across_methods_in_powers_of_ten": 0.2, "in_ωB97M-V": {"set_by": "the products' parting", "ΔH_kJ_per_mol": 32, "log10_of_the_prefactor_of_exp(−ΔH/RT)_per_s": 15.5}}, "400 °C": {"log10_of_the_rate_per_s": {"ωB97M-V": 13.1, "PBE0-D3(BJ)": 13.1, "r²SCAN-D4": 13.1, "ωB97M(2)": 13.1, "CCSD(T)": 13.1}, "spread_across_methods_in_powers_of_ten": 0.1, "at the cap that kT/h sets": ["ωB97M(2)", "CCSD(T)"], "in_ωB97M-V": {"set_by": "the products' parting", "ΔH_kJ_per_mol": 31, "log10_of_the_prefactor_of_exp(−ΔH/RT)_per_s": 15.5}}}, "species": [{"species": "MgCp2(NH3)", "name": "amminebis(cyclopentadienyl)magnesium", "formula": "C10H13MgN", "spin": "singlet", "starts_relaxed": {"by the learned potential": 48, "by DFT, until clearly higher": 4}, "in_PBE0-D3(BJ)": {"bonds_to_the_centre": [{"ligand": "Cp", "count": 1, "binds": "by 5 of its 5 possible donor atoms", "distances_Å": {"Mg–C": [2.348, 2.348, 2.484, 2.487, 2.584]}, "sum_of_those_bonds'_orders": 0.25, "ligand's_intrinsic_charge_e": -0.91}, {"ligand": "Cp", "count": 1, "binds": "by 5 of its 5 possible donor atoms", "distances_Å": {"Mg–C": [2.366, 2.402, 2.404, 2.484, 2.487]}, "sum_of_those_bonds'_orders": 0.25, "ligand's_intrinsic_charge_e": -0.91}, {"ligand": "NH3", "count": 1, "distances_Å": {"Mg–N": 2.183}, "bond_order": 0.2, "relaxed_force_constant_N_per_m": 63, "ligand's_intrinsic_charge_e": 0.08}], "angles_degrees": {"Cp–Mg–Cp": [149], "Cp–Mg–N": [103, 107]}, "centre's_charge_e": {"intrinsic": 1.74, "Bader": 1.73}, "dipole_moment_D": 4.63, "highest_filled_level_eV": -5.69, "orbital_gap_eV": 4.9, "zero_point_energy_kJ_per_mol": 537.7, "entropy_at_298_K_J_per_mol_K": 473, "strongest_harmonic_infrared_bands_[cm⁻¹,km/mol]": [[361, 80], [554, 118], [782, 458], [1036, 93], [1180, 219]], "atoms_Å": "Mg 0.000 0.000 0.000; C 0.920 1.937 -1.259; C 2.087 1.281 -0.824; C 2.072 1.240 0.583; C 0.907 1.907 1.026; C 0.193 2.337 -0.114; H 0.647 2.145 -2.284; H 2.862 0.878 -1.462; H 2.839 0.819 1.218; H 0.620 2.070 2.054; H -0.735 2.889 -0.111; C -1.901 -1.585 -0.237; C -2.387 -0.284 0.012; C -1.971 0.096 1.306; C -1.204 -0.959 1.844; C -1.170 -2.002 0.892; H -2.081 -2.164 -1.133; H -3.002 0.304 -0.655; H -2.188 1.034 1.792; H -0.753 -0.979 2.826; H -0.685 -2.960 1.024; N 1.040 -1.449 -1.259; H 1.978 -1.606 -0.913; H 0.561 -2.340 -1.302; H 1.139 -1.092 -2.202"}}, {"species": "MgCp2", "name": "bis(cyclopentadienyl)magnesium", "formula": "C10H10Mg", "spin": "singlet", "starts_relaxed": {"by the learned potential": 32, "by DFT, until clearly higher": 1}, "in_PBE0-D3(BJ)": {"bonds_to_the_centre": [{"ligand": "Cp", "count": 2, "binds": "by 5 of its 5 possible donor atoms", "distances_Å": {"Mg–C": [2.323, 2.323, 2.323, 2.324, 2.324]}, "sum_of_those_bonds'_orders": 0.31, "ligand's_intrinsic_charge_e": -0.9}], "angles_degrees": {"Cp–Mg–Cp": [180]}, "centre's_charge_e": {"intrinsic": 1.79, "Bader": 1.71}, "dipole_moment_D": 0.01, "highest_filled_level_eV": -6.36, "orbital_gap_eV": 6.09, "zero_point_energy_kJ_per_mol": 439.6, "entropy_at_298_K_J_per_mol_K": 390, "strongest_harmonic_infrared_bands_[cm⁻¹,km/mol]": [[502, 90], [797, 558], [1035, 85], [1154, 8], [3247, 12]], "atoms_Å": "Mg 0.000 0.000 0.000; C 0.705 0.125 -2.211; C 1.065 1.336 -1.575; C -0.123 1.995 -1.184; C -1.218 1.192 -1.578; C -0.707 0.036 -2.212; H 1.387 -0.598 -2.632; H 2.071 1.699 -1.426; H -0.184 2.951 -0.685; H -2.263 1.426 -1.433; H -1.291 -0.767 -2.636; C 0.603 0.013 2.243; C 1.249 -1.086 1.632; C 0.253 -1.985 1.184; C -1.008 -1.440 1.519; C -0.792 -0.205 2.173; H 1.090 0.864 2.696; H 2.316 -1.222 1.536; H 0.426 -2.927 0.686; H -1.968 -1.894 1.321; H -1.558 0.448 2.564"}}, {"species": "NH3", "name": "ammonia", "formula": "H3N", "smiles": "N", "spin": "singlet"}], "run_times": ["search over shapes, conformers and spins, with the learned potential OrbMol-v2, 3 runs (4 to 25 atoms): 11 to 137 s each on 4 vCPUs (AMD EPYC, Intel Xeon).", "PBE0-D3(BJ) relaxations and vibrations, in the DFT code (25 atoms): 248 s on 16 vCPUs (AMD EPYC).", "single points in four functionals, with PBE0's charges and bond orders, in the DFT code (25 atoms): 109 s on 16 vCPUs (AMD EPYC).", "PBE0-D3(BJ) relaxations and vibrations, in the DFT code (21 atoms): 76 s on 8 vCPUs (AMD EPYC).", "single points in four functionals, with PBE0's charges and bond orders, in the DFT code (21 atoms): 90 s on 8 vCPUs (AMD EPYC).", "PBE0-D3(BJ) relaxations and vibrations, in the DFT code (4 atoms): 7 s on 4 vCPUs (AMD EPYC).", "single points in four functionals, with PBE0's charges and bond orders, in the DFT code (4 atoms): 15 s on 4 vCPUs (AMD EPYC).", "CCSD(T) in a triple-zeta basis, and MP2 in a quadruple-zeta one, in the DFT code (25 atoms): 34 s on one H200.", "CCSD(T) in a triple-zeta basis, and MP2 in a quadruple-zeta one, in the DFT code (21 atoms): 328 s on 32 vCPUs (AMD EPYC).", "CCSD(T) in a triple-zeta basis, and MP2 in a quadruple-zeta one, in the DFT code (4 atoms): 3 s on 4 vCPUs (AMD EPYC).", "PBE0-D3(BJ) single points of the two unrelaxed fragments, in the DFT code (21 atoms): 12 s on 8 vCPUs (AMD EPYC)."]}